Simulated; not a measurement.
{"formula": "LaY9Sc2", "space_group": "P4/mmm", "property": "magnetic moments under pressure", "method": {"name": "r²SCAN, from cells of slightly less and more volume with the shape and atoms relaxed, at 0 K", "program": "dft", "known_error": "In our tests of r²SCAN on three strongly magnetic metals, the net moment's fall with pressure was within 12% of the measured one in two of them, but three times too small in YFe₂, and in 29 crystals whose d ln m/d ln V was 1 or more, another meta-GGA found no magnetic order in half, and typically differed by a factor of two in the rest."}, "caution": "Some of these results are doubtful; see the notes after them.", "structure": {"cell": {"a": 5.059, "c": 15.195}, "sites": [["La", "1a", 0, 0, 0], ["Y", "1c", 0.5, 0.5, 0], ["Y", "2e", 0, 0.5, 0.5], ["Y", "2h", 0.5, 0.5, 0.3391], ["Y", "4i", 0, 0.5, 0.1769], ["Sc", "2g", 0, 0, 0.3367]], "relaxed_in": "r²SCAN", "starting_structure": "a calculated one from the Alexandria database"}, "values": {"log_moment_slope_with_log_volume": 1.75, "hydrostatic_bulk_modulus_GPa": 38.1}, "ground_state": {"method": "r²SCAN", "program": "dft", "energy_above_hull_meV_per_atom": 76, "magnetic_order": "antiferromagnetic"}, "notes_on_the_results": {"notes": ["Those differ slightly, which adds to the error of any difference between the runs, and can by itself fail a check.", "With 2% less and more volume (steps of 0.02 in ln V), and the shape and atoms relaxed, in the same magnetic order, the pressure changes by +0.78 and −0.74 GPa, which is a bulk modulus of 38.1 GPa. Each 1% of volume changes a by 0.33% and c by 0.33%.", "The integral of the spin density's size, which is 0.64 μB per atom, changes by −3.60% when squeezed and by +3.41% when stretched, so d ln m/d ln V is 1.75.", "The remaining notes are on the crystal's structure and ground state.", "DFT often gives a metal weak moments that the real one lacks, so this one's may not be real.", "In its magnetic order, a distortion shifts atoms by up to 0.02 Å, which is averaged out in the structure that is given."]}, "run_times": {"this_property": ["r²SCAN relaxation in a fixed cell, 7 runs (24 atoms, 144 k-points, spin-polarised): from 3.9 min to 23 min (both of those: 3 steps) on 16 vCPUs, summing to 86 min.", "r²SCAN relaxation in a fixed cell, with its SCF unconverged (24 atoms, 144 k-points, spin-polarised): 11 min on 16 vCPUs (Intel Xeon).", "r²SCAN relaxation in a fixed cell (24 atoms, 144 k-points, spin-polarised, 4 steps): 36 min on 32 vCPUs (Intel Xeon).", "Together these used 45 vCPU-hours."]}}